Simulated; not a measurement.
{"material": "amorphous SiO₂/largely crystalline HfO₂ with an oxide layer of 50% Dy and 50% In, at 3.6×10¹⁴ cations/cm²", "family": "thinner and thicker dipole layers between amorphous silica and largely crystalline hafnia", "design": {"dopant": "Dy", "codopant": "In", "share": 50, "cations": 4}, "added_cations_1e14_per_cm2": {"Dy": 1.81, "In": 1.81}, "method": "Learned potentials made this structure. NEP89 quenched the two films, and PET-MAD relaxed them, and then, with every mass set to 25 u, melted the middle of the stack at 5000 K, held it at 3200 K for 4.5 ps, cooled it to 1400 K in 9 ps and then to 100 K, and relaxed it. r²SCAN in our DFT code at 500 eV (PAW, Γ point, dipole correction) then relaxed it for up to 12 steps, towards 0.12 eV/Å. Atoms tagged 0 stayed where the potentials put them, and those tagged 2 moved as one body. The undoped stacks' and crystalline oxides' values were calculated beforehand in our DFT code, with the same PAW files. A threshold shift is the vacuum step of a blank, which is the same stack with a layer of HfO₂, less this stack's. The learned potential is poor for open 4f shells, so it melted Y in place of Dy, and only the DFT relaxation tells the two apart. There Dy is trivalent, with its 4f electrons held in the core, so their levels are left out of the gap. The blank's layer has as many cations as this one. What HSE06 adds to the blank is taken from a blank with eight. No cell was tested for whether bonds still join the silica to the hafnia.", "check_against_measurements": "At this dose the method failed its check. With La, Al and Y, mean shifts from the blank were 0.165 V off, where predicting no shift gives 0.166, though the three came out in the measured order. From the stack with no layer, which wasn't the check's zero, they were 0.05 V off. The measured values were interpolated or scaled from other doses, and the other elements and quantities are unchecked at this one. Measured with Dy alone, in other stacks: about −0.25 V from a 1 nm cap, of which an unknown share reached the interface (Van Elshocht et al., Journal of Vacuum Science and Technology B 27, 209, 2009). No measured shift was compared for In.", "limits": "There is no silicon channel, gate metal or fixed charge, and the layer was put at the interface by hand. The potentials have no explicit long-range electrostatics. PET-MAD's energies favour large dipoles more than r²SCAN's do, so it probably exaggerates differences between layers. The slab's free faces can set its gap. The melt's height is fixed by an assumed volume for each oxide, which the added thickness mostly repeats.", "note": "This is one small glass. Its step scatters from glass to glass by 0.6 to 1.2 V, depending on the layer, so only the mean of many is a prediction. A state's shares are as our DFT code divides it among the atoms, and another division would give other shares.", "caution": "Some of these results are doubtful; see the notes after them.", "zero_of_the_shifts": "The blank only adds HfO₂ to HfO₂, which should shift nothing, yet its vacuum step lies 0.21 ± 0.05 V from that of the stack with no layer, for an unknown cause. So the zero of these shifts is unsure by about that much, and those from the blank were mostly more negative than the measured ones. This layer's mean shift is negative from the blank and positive from the stack with no layer, so the calculation doesn't show which way it moves a threshold.", "threshold_shift_of_all_cells_V": {"mean": -0.118, "standard_error": 0.064, "cells": 128, "mean_from_the_stack_with_no_layer": 0.095}, "r2SCAN": {"vacuum_step_hafnia_less_silica_eV": -0.94, "slab_gap_eV": 2.438, "highest_filled_state_shares": {"Si": 0.0, "O": 0.95, "Hf": 0.04, "In": 0.0, "Dy": 0.01}, "lowest_empty_state_shares": {"Si": 0.04, "O": 0.51, "Hf": 0.03, "In": 0.41, "Dy": 0.0}, "threshold_shift_V": -0.398, "largest_force_left_eV_per_angstrom": 1.131, "dopants": {"Dy": {"effective_coordination_number": 5.08, "oxygen_bond_angstrom": 2.23, "share_of_its_oxygens_on_Si": 0.33, "share_of_its_oxygens_on_Hf": 0.83}, "In": {"effective_coordination_number": 3.42, "oxygen_bond_angstrom": 2.04, "share_of_its_oxygens_on_Si": 0.86, "share_of_its_oxygens_on_Hf": 0.43}}, "Si_O_Si_bridges": 40, "oxygens_on_one_Si": 17, "O_O_bonds": 0}, "structure_from_the_learned_potentials": {"cell_angstrom": [10.5, 10.5, 28.0], "elements": "Si O O O O Si Si O O O Si O Si O O Si Si O Si Si O O O O O O O Si O O Si O O O O O O O Si O Si Si O O Si O Si O O O O Si O O O O Si O O O Si O O Si O O Si O O Si Si Si O O O O Hf O O Hf Hf O O O O O Hf O O O O O Hf O O O Hf O O O O O O Hf O O Hf Hf Hf O O O O O Hf O O Hf Hf Hf O O Hf O O Hf O O O O Hf Hf O O Hf O Hf O Hf Hf O Hf Hf O In Dy In O O O O Dy O O", "tags": "1111101001001000110101010100110100111100100110101001001000011110010110111121112112111211121211222122111121221212211111122222212121221122221222221111111111", "positions_angstrom": [[5.657, 3.47, 13.61], [5.955, 7.943, 16.754], [1.374, 7.906, 11.307], [1.348, 5.258, 10.159], [10.149, 5.172, 14.953], [1.683, 9.349, 6.015], [9.132, 6.922, 9.694], [3.358, 4.165, 8.611], [4.925, 0.256, 5.773], [8.376, 8.299, 10.078], [9.61, 0.079, 6.199], [5.833, 0.377, 8.239], [4.203, 8.312, 13.983], [0.012, 7.313, 8.891], [5.95, 8.423, 5.443], [5.747, 9.278, 8.509], [7.872, 2.01, 10.054], [1.655, 10.37, 12.4], [7.364, 8.308, 6.287], [5.555, 9.557, 11.579], [2.105, 6.207, 7.858], [9.496, 6.36, 17.067], [8.967, 1.576, 6.021], [6.258, 2.103, 14.11], [4.511, 8.769, 7.564], [5.52, 8.976, 10.064], [7.072, 8.589, 7.871], [4.584, 9.181, 5.97], [8.018, 0.425, 10.331], [2.173, 10.442, 17.178], [1.116, 0.447, 8.32], [5.168, 0.62, 11.588], [8.209, 4.13, 6.712], [3.106, 8.949, 5.292], [0.708, 8.189, 18.657], [9.288, 1.495, 13.374], [6.32, 2.553, 10.29], [7.762, 6.55, 15.113], [8.014, 2.541, 6.943], [8.266, 6.064, 8.612], [1.909, 6.372, 11.264], [0.682, 6.831, 7.487], [0.907, 7.991, 6.408], [9.86, 9.594, 11.72], [6.692, 7.747, 15.265], [1.533, 2.036, 8.305], [8.375, 9.549, 11.08], [8.243, 2.182, 8.515], [1.755, 5.59, 12.7], [2.145, 10.183, 7.327], [6.48, 2.259, 6.536], [0.948, 9.496, 11.251], [10.131, 0.107, 7.757], [10.202, 5.732, 6.831], [6.744, 4.538, 13.082], [7.892, 6.78, 6.118], [8.597, 5.654, 7.062], [3.987, 2.076, 7.345], [8.492, 9.428, 5.88], [9.294, 6.111, 11.082], [4.931, 2.057, 10.954], [3.386, 6.371, 10.397], [8.849, 2.904, 10.938], [5.31, 1.259, 6.977], [0.48, 10.253, 5.321], [3.637, 2.034, 9.982], [3.064, 2.584, 8.543], [1.18, 10.234, 9.802], [4.431, 8.859, 12.465], [2.675, 5.5, 9.178], [8.831, 5.595, 15.848], [6.913, 4.144, 17.701], [3.826, 2.736, 18.874], [4.455, 4.109, 14.532], [2.072, 9.356, 20.894], [5.688, 2.999, 17.144], [9.094, 1.577, 18.572], [5.669, 5.306, 17.156], [9.07, 9.356, 20.893], [3.875, 9.407, 17.161], [2.063, 6.671, 18.49], [3.822, 9.03, 22.707], [3.941, 7.912, 18.524], [0.214, 8.162, 15.035], [8.299, 0.888, 16.85], [2.067, 1.384, 20.693], [0.588, 0.986, 13.693], [0.395, 5.664, 19.106], [2.16, 7.831, 16.642], [5.571, 4.105, 20.893], [1.46, 2.754, 14.029], [9.072, 4.108, 20.896], [5.678, 6.78, 18.56], [5.541, 0.111, 17.157], [3.82, 1.338, 22.647], [0.32, 6.59, 22.658], [3.822, 10.469, 21.176], [9.22, 8.97, 17.464], [7.321, 6.588, 22.652], [2.072, 4.108, 20.891], [0.21, 0.414, 15.497], [7.21, 5.292, 18.971], [7.404, 9.214, 15.256], [7.321, 9.529, 17.455], [0.323, 3.778, 22.706], [0.185, 2.677, 18.039], [5.57, 7.884, 22.283], [0.32, 10.471, 21.177], [5.548, 1.547, 18.613], [7.319, 3.779, 22.708], [7.446, 2.846, 18.689], [0.32, 9.032, 22.706], [9.068, 1.385, 20.696], [3.834, 0.219, 19.02], [1.434, 6.697, 15.058], [3.739, 5.392, 18.935], [2.12, 5.266, 16.592], [9.41, 7.288, 18.761], [0.542, 9.271, 16.695], [9.07, 7.885, 22.284], [9.072, 6.636, 20.699], [3.822, 6.588, 22.655], [5.57, 2.633, 22.282], [5.568, 1.384, 20.696], [0.32, 1.338, 22.649], [3.898, 4.046, 17.327], [7.319, 9.03, 22.707], [7.109, 9.388, 12.139], [5.568, 6.632, 20.699], [7.347, 7.963, 18.844], [9.071, 2.633, 22.282], [2.07, 7.886, 22.287], [2.543, 2.616, 16.778], [4.049, 9.409, 15.138], [0.321, 5.223, 21.184], [5.572, 9.355, 20.891], [3.822, 5.222, 21.182], [7.321, 1.337, 22.654], [2.066, 1.475, 18.518], [7.321, 5.22, 21.181], [2.069, 6.636, 20.702], [2.071, 2.633, 22.279], [7.322, 10.471, 21.18], [3.82, 3.779, 22.707], [8.288, 4.577, 11.841], [0.71, 3.481, 16.142], [2.874, 3.964, 13.234], [4.593, 3.115, 12.208], [2.962, 7.304, 14.013], [0.277, 0.376, 19.048], [5.569, 7.439, 14.186], [7.817, 0.824, 14.722], [8.085, 4.266, 16.489], [7.298, 0.252, 19.113]]}, "structure_after_r2SCAN": {"cell_angstrom": [10.5, 10.5, 28.0], "elements": "Si O O O O Si Si O O O Si O Si O O Si Si O Si Si O O O O O O O Si O O Si O O O O O O O Si O Si Si O O Si O Si O O O O Si O O O O Si O O O Si O O Si O O Si O O Si Si Si O O O O Hf O O Hf Hf O O O O O Hf O O O O O Hf O O O Hf O O O O O O Hf O O Hf Hf Hf O O O O O Hf O O Hf Hf Hf O O Hf O O Hf O O O O Hf Hf O O Hf O Hf O Hf Hf O Hf Hf O In Dy In O O O O Dy O O", "tags": "1111101001001000110101010100110100111100100110101001001000011110010110111121112112111211121211222122111121221212211111122222212121221122221222221111111111", "positions_angstrom": [[5.874, 3.11, 13.433], [7.224, 7.256, 16.275], [1.673, 8.005, 11.356], [1.49, 5.349, 10.328], [11.442, 5.138, 14.882], [1.683, 9.349, 6.015], [9.146, 6.912, 9.693], [3.358, 4.165, 8.611], [4.925, 0.256, 5.773], [8.328, 8.231, 10.129], [9.61, 0.079, 6.199], [5.833, 0.377, 8.239], [5.291, 7.735, 13.773], [0.012, 7.313, 8.891], [5.95, 8.423, 5.443], [5.747, 9.278, 8.509], [7.915, 1.95, 10.063], [1.735, 10.482, 12.44], [7.364, 8.308, 6.287], [5.654, 9.449, 11.561], [2.105, 6.207, 7.858], [10.141, 6.406, 16.64], [8.967, 1.576, 6.021], [6.627, 1.759, 13.636], [4.511, 8.769, 7.564], [5.636, 8.931, 10.042], [7.072, 8.589, 7.871], [4.584, 9.181, 5.97], [8.276, 0.391, 10.25], [3.581, 10.243, 16.732], [1.116, 0.447, 8.32], [4.881, 0.373, 11.612], [8.209, 4.13, 6.712], [3.106, 8.949, 5.292], [1.938, 7.629, 18.418], [9.709, 1.033, 13.733], [6.309, 2.25, 10.337], [8.839, 5.914, 14.443], [8.014, 2.541, 6.943], [8.266, 6.064, 8.612], [2.256, 6.502, 11.275], [0.682, 6.831, 7.487], [0.907, 7.991, 6.408], [9.98, 9.426, 11.682], [7.884, 7.233, 14.752], [1.533, 2.036, 8.305], [8.503, 9.529, 11.058], [8.243, 2.182, 8.515], [2.436, 5.802, 12.752], [2.145, 10.183, 7.327], [6.48, 2.259, 6.536], [1.081, 9.559, 11.305], [10.131, 0.107, 7.757], [10.202, 5.732, 6.831], [6.698, 4.382, 12.939], [7.892, 6.78, 6.118], [8.597, 5.654, 7.062], [3.987, 2.076, 7.345], [8.492, 9.428, 5.88], [9.409, 6.067, 11.035], [4.882, 1.843, 10.956], [3.563, 6.432, 10.217], [8.776, 2.935, 10.984], [5.31, 1.259, 6.977], [0.48, 10.253, 5.321], [3.619, 1.989, 9.963], [3.064, 2.584, 8.543], [1.228, 10.263, 9.815], [4.818, 8.339, 12.361], [2.675, 5.5, 9.178], [9.936, 5.312, 15.473], [8.257, 3.544, 17.303], [5.226, 2.092, 18.357], [4.852, 3.56, 14.627], [3.377, 8.703, 20.483], [7.046, 2.39, 16.615], [10.373, 0.714, 18.022], [7.024, 4.689, 16.744], [10.376, 8.703, 20.482], [5.081, 8.903, 16.905], [3.375, 6.187, 18.099], [5.128, 8.376, 22.296], [5.256, 7.314, 18.188], [1.529, 8.304, 14.954], [9.08, 0.336, 16.441], [3.373, 0.73, 20.282], [1.023, 0.812, 14.139], [1.569, 5.07, 18.499], [3.431, 7.651, 16.496], [6.876, 3.451, 20.482], [1.773, 2.655, 14.307], [10.377, 3.455, 20.485], [6.968, 6.168, 18.155], [6.773, -0.469, 16.661], [5.126, 0.684, 22.236], [1.625, 5.936, 22.246], [5.128, 9.816, 20.765], [10.468, 8.882, 17.541], [8.627, 5.935, 22.241], [3.378, 3.454, 20.48], [1.105, 0.45, 16.128], [8.493, 4.674, 18.597], [8.653, 8.658, 14.841], [8.547, 8.891, 16.97], [1.629, 3.125, 22.295], [1.354, 2.089, 18.195], [6.876, 7.23, 21.872], [1.626, 9.818, 20.766], [6.949, 0.937, 18.175], [8.625, 3.125, 22.297], [8.797, 2.226, 18.233], [1.626, 8.378, 22.295], [10.374, 0.731, 20.285], [5.22, -0.433, 18.664], [2.492, 6.619, 14.906], [5.02, 4.794, 18.496], [3.205, 5.164, 16.364], [10.577, 6.888, 18.488], [1.869, 9.086, 16.799], [10.376, 7.231, 21.872], [10.378, 5.982, 20.288], [5.128, 5.934, 22.244], [6.876, 1.979, 21.871], [6.874, 0.73, 20.285], [1.626, 0.684, 22.238], [5.21, 3.493, 16.88], [8.625, 8.376, 22.296], [7.225, 9.585, 12.132], [6.874, 5.978, 20.288], [8.526, 7.425, 18.506], [10.376, 1.979, 21.871], [3.376, 7.232, 21.875], [3.448, 2.525, 16.698], [5.362, 8.913, 14.854], [1.627, 4.57, 20.772], [6.877, 8.701, 20.479], [5.127, 4.568, 20.77], [8.627, 0.683, 22.242], [3.286, 1.136, 18.2], [8.627, 4.566, 20.77], [3.375, 5.982, 20.291], [3.377, 1.979, 21.867], [8.628, 9.817, 20.768], [5.126, 3.125, 22.295], [8.35, 4.655, 11.9], [1.604, 3.622, 16.658], [3.09, 3.845, 13.4], [4.63, 2.903, 12.223], [4.306, 6.541, 14.168], [1.735, -0.283, 18.665], [6.806, 7.156, 13.566], [7.939, 0.384, 14.62], [9.533, 3.868, 16.192], [8.523, -0.384, 18.726]]}, "notes_on_the_results": {"known_limit": "Where our DFT code holds a lanthanide's 4f shell in the core, it uses pslibrary's PAW files with an added f projector. That projector was set by agreement with VASP, so a repeat in VASP isn't wholly independent. "}, "run_times": ["melt and quench of 2 cells with the learned potential PET-MAD, 64 runs (154 atoms): 1,740 to 5,097 s each on 4 vCPUs (AMD EPYC, Intel Xeon).", "r²SCAN relaxation in our DFT code, 128 runs (154 atoms): 79 to 1,364 s each on 16 vCPUs (AMD EPYC, Intel Xeon).", "HSE06 single point in our DFT code, 4 runs (154 atoms): 399 to 471 s each on 16 vCPUs (AMD EPYC)."]}